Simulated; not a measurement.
{"formula": "Ag2AlSn", "space_group": "P4/mmm", "property": "electric field gradients and quadrupole couplings", "method": {"name": "r²SCAN", "program": "dft", "known_error": "In our tests on 74 crystals, 83 quadrupole couplings of various elements lay typically 10% from the measured ones, and within 25% four times in five, though small ones can be far off."}, "notes": ["The gradients are for atoms at rest. Vzz is the tensor's principal value of largest size. A coupling is the size of eQVzz/h, for the isotope's tabulated quadrupole moment Q (Stone, IAEA, INDC(NDS)-0833, 2021).", "Spin–orbit coupling is left out, which can move the gradients at and beside Sn. In our tests it moved some heavy elements' by next to nothing, and Bi's in Bi₂Se₃ by over half.", "The remaining notes are on the crystal's structure and ground state.", "r²SCAN puts grey tin, the reference for Sn, about 0.1 eV per atom too far below white tin, the metal (against the real difference in Mehl et al., arXiv:2010.07168). So a metal's formation energy can be about 0.1 eV too high for each Sn atom, as our fit to measured intermetallics also finds, with a wide scatter. That changes its energy above the hull only where elemental Sn is a competing phase."], "caution": "Some of these results are doubtful; see the notes after them.", "values": {"sites": {"Ag": {"Vzz_1e21_V_per_m2": 2.68, "asymmetry": 0.0}, "Al": {"Vzz_1e21_V_per_m2": -0.78, "asymmetry": 0.0, "Vzz_axis": "along c", "isotope": "27Al", "quadrupole_coupling_size_MHz": 2.77, "highest_NQR_line_MHz": 0.831}, "Sn": {"Vzz_1e21_V_per_m2": 9.38, "asymmetry": 0.0}}}, "structure": {"cell": {"a": 3.002, "c": 8.542}, "sites": [["Ag", "2g", 0, 0, 0.208], ["Al", "1c", 0.5, 0.5, 0], ["Sn", "1d", 0.5, 0.5, 0.5]], "relaxed_in": "r²SCAN", "starting_structure": "a calculated one from the Alexandria database"}, "ground_state": {"method": "r²SCAN", "program": "dft", "energy_above_hull_meV_per_atom": 128, "magnetic_order": "none"}, "notes_on_the_results": {"notes": ["By Löwdin's projections, Al's p orbital along the axis of Vzz holds 0.98 electrons, and the two across it 0.81 each on average. These counts move charge from anions to cations, so they compare only between sites with like neighbours, and to about 0.03 electron. In our tests an imbalance of under 0.2 electron followed the gradient poorly.", "At Ag and Sn, a coarser mesh of k-points may change the gradient by up to a quarter, or by 0.04 × 10²¹ V/m² where it is small."]}, "run_times": {"this_property": ["r²SCAN single point with electric field gradients (4 atoms, 12,996 k-points): 14 s on 16 vCPUs (AMD EPYC).", "r²SCAN single point with electric field gradients (4 atoms, 5,054 k-points): 21 s on 4 vCPUs (Intel Xeon).", "r²SCAN single point (4 atoms, 2,704 k-points): 37 s on 4 vCPUs (Intel Xeon).", "Together these used 7.6 vCPU-minutes."]}}